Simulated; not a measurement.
{"formula": "Sr2NiAuSn4", "space_group": "Amm2", "property": "Bader charges", "method": {"name": "r²SCAN, with Bader's analysis of the density", "program": "our DFT code", "known_error": "In our tests on over 100 crystals, our DFT code's and VASP's mean charges of an element differed by 0.01 e in the median, and by about 0.3 e at most, in perchlorates, where our DFT code's match a calculation with all the electrons."}, "notes": ["Sites are numbered by element in the order of the structure's list, and are given only where an element's atoms differ by 0.05 e or more.", "A Bader charge is not an oxidation state: in a salt it's usually smaller, and in an alloy it also counts how the atoms share the space.", "Our own script averages the atoms' charges, and gives any maximum of the density on a bond between two like atoms of a non-metal or metalloid to those atoms.", "Electrons between the atoms, as in an electride, count as an atom's unless the density has a maximum there.", "The values leave out spin–orbit coupling."], "values": {"mean_charges_e": {"Sr": 1.4, "Ni": -0.59, "Au": -1.18, "Sn": -0.26}, "charges_of_unlike_sites_e": {"Sr1": 1.43, "Sr2": 1.38, "Sn1": 0.09, "Sn2": -0.63, "Sn3": -0.57, "Sn4": 0.08}, "mean_basin_volumes_Å3": {"Sr": 20.3, "Ni": 18.1, "Au": 28.9, "Sn": 29.9}}, "structure": {"cell": {"a": 4.563, "b": 4.648, "c": 19.539}, "sites": [["Sr", "2a", 0, 0, 0], ["Sr", "2b", 0.5, 0, 0.2177], ["Ni", "2a", 0, 0, 0.791], ["Au", "2b", 0.5, 0, 0.438], ["Sn", "2a", 0, 0, 0.3531], ["Sn", "2a", 0, 0, 0.6614], ["Sn", "2b", 0.5, 0, 0.575], ["Sn", "2b", 0.5, 0, 0.8531]], "relaxed_in": "r²SCAN", "starting_structure": "a calculated one from the Open Quantum Materials Database"}, "ground_state": {"method": "r²SCAN", "program": "our DFT code", "energy_above_hull_meV_per_atom": 15, "magnetic_order": "none"}, "run_times": {"this_property": ["Our DFT code, r²SCAN single point with Bader charges (8 atoms, 448 k-points): 54 s on 4 vCPUs (AMD EPYC)."]}}